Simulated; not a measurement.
{"formula": "Ti2FeRh2CuAl2", "space_group": "P-4m2", "property": "orbital make-up of the electronic states", "method": {"name": "r²SCAN, with Löwdin's projections of the states", "program": "our DFT code", "known_error": "In our tests on 61 crystals, our DFT code and VASP agreed within 0.05 eV on a centre and 1 point on a share nine times in ten, but another choice of orbitals often changes a share by 10 to 60% of itself, and typically moves a centre by 0.1 eV, or by 0.3 for an early metal's d and 0.7 for a metal's p."}, "notes": ["Our DFT code projects the states on free atoms' orbitals, made orthogonal by Löwdin's method, and our own script averages over energy, so counts and shares are approximate.", "A shell's centre is the mean energy of the middle 80% of its filled states, over all its element's atoms, and its marks are the means around their 10% and 90% points. Its count includes its share of the bonds, so a formally empty shell has one too.", "Energies are from the Fermi level, and states are counted down to −12 eV, or −17 for Ti 3d and Al 3p. A shell may have gaps between its marks, so its centre is a mean and needn't be a level. Weight in a distant band can pull a mark far out, and the centre too.", "Densities of states are of both spins, and are converged to about 5%, except beside narrow peaks and in dips. Those at the Fermi level are averaged over about 0.1 eV, so beside a steep edge they take in its tail.", "The rest of the states lies in shells that aren't named, such as most elements' outer s, or in no orbital, as between the atoms. Most metals' empty p shells aren't projected on, so their neighbours' counts and shares take in part of that weight.", "The remaining notes are on the crystal's structure and ground state.", "r²SCAN puts the magnetic metals Cr, Fe and Co too low in energy beside many of their compounds, so one that has been made can seem unstable, most of all where that element is among its competing phases.", "r²SCAN can give a metal moments that are too large, or that the real one lacks, and can choose the wrong order."], "values": {"filled_shells": {"Ti 3d": {"electrons_per_atom": 2.8, "centre_eV": -2.42, "lower_mark_eV": -5.1, "upper_mark_eV": -0.5}, "Fe 3d": {"electrons_per_atom": 6.9, "centre_eV": -1.84, "lower_mark_eV": -3.8, "upper_mark_eV": -0.6}, "Rh 4d": {"electrons_per_atom": 8.4, "centre_eV": -3.35, "lower_mark_eV": -5.0, "upper_mark_eV": -1.6}, "Cu 3d": {"electrons_per_atom": 9.7, "centre_eV": -3.69, "lower_mark_eV": -4.6, "upper_mark_eV": -2.5}, "Al 3p": {"electrons_per_atom": 2.5, "centre_eV": -3.46, "lower_mark_eV": -6.0, "upper_mark_eV": -0.8}}, "states_at_the_fermi_level_per_eV_per_atom": 0.47, "mean_states_per_eV_per_atom_in_ranges_from_the_fermi_level": {"−1.5 to 0 eV": 0.71, "−0.3 to 0 eV": 0.54, "0 to 0.3 eV": 0.48, "0 to 1.5 eV": 0.58}, "shares_at_the_fermi_level_percent": {"Ti 3d": 30, "Rh 4d": 21, "Fe 3d": 19, "Al 3p": 16, "Cu 3d": 4, "the rest": 10}, "states_at_the_fermi_level_per_eV_per_atom_of_its_element": {"Ti 3d": 0.57, "Fe 3d": 0.73, "Rh 4d": 0.39, "Cu 3d": 0.16, "Al 3p": 0.3}}, "structure": {"cell": {"a": 4.24, "c": 6.038}, "sites": [["Ti", "2g", 0, 0.5, 0.2414], ["Fe", "1a", 0, 0, 0], ["Rh", "1b", 0.5, 0.5, 0], ["Rh", "1d", 0, 0, 0.5], ["Cu", "1c", 0.5, 0.5, 0.5], ["Al", "2g", 0, 0.5, 0.7509]], "relaxed_in": "r²SCAN", "starting_structure": "a calculated one from the Open Quantum Materials Database"}, "ground_state": {"method": "r²SCAN", "program": "our DFT code", "energy_above_hull_meV_per_atom": 12, "magnetic_order": "antiferromagnetic"}, "notes_on_the_results": {"notes": ["Within 1.5 eV of the Fermi level the density of states, per eV and atom and averaged over about 0.1 eV, is highest (1.31) at the upper end of that range. Within 1.5 eV of the Fermi level it is lowest (0.38) at +0.85 eV."]}, "run_times": {"this_property": ["Our DFT code, r²SCAN single point with density of states, 2 runs (16 atoms, 11×11×11 k-mesh for the density of states, spin-polarised): 2.6 min (6×6×6 k-mesh) and 3.6 min (9×9×9 k-mesh) on 16 vCPUs (AMD EPYC)."]}}